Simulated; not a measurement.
{"formula": "ZrCu2", "space_group": "I4/mmm", "property": "electric field gradients and quadrupole couplings", "method": {"name": "r²SCAN", "program": "dft", "known_error": "In our tests on 74 crystals, 83 quadrupole couplings of various elements lay typically 10% from the measured ones, and within 25% four times in five, though small ones can be far off."}, "notes": ["The gradients are for atoms at rest. Vzz is the tensor's principal value of largest size. A coupling is the size of eQVzz/h, for the isotope's tabulated quadrupole moment Q (Stone, IAEA, INDC(NDS)-0833, 2021)."], "caution": "Some of these results are doubtful; see the notes after them.", "values": {"sites": {"Zr": {"Vzz_1e21_V_per_m2": 4.81, "asymmetry": 0.0, "isotope": "91Zr", "quadrupole_coupling_size_MHz": 20.5, "highest_NQR_line_MHz": 6.14}, "Cu": {"Vzz_1e21_V_per_m2": 3.41, "asymmetry": 0.0, "Vzz_axis": "along c (towards a neighbouring Zr)", "isotope": "63Cu", "quadrupole_coupling_size_MHz": 18.2, "highest_NQR_line_MHz": 9.08}}}, "structure": {"cell": {"a": 3.285, "c": 8.48}, "sites": [["Zr", "2a", 0, 0, 0], ["Cu", "4e", 0, 0, 0.3191]], "relaxed_in": "r²SCAN", "starting_structure": "a calculated one from the Alexandria database"}, "ground_state": {"method": "r²SCAN", "program": "dft", "energy_above_hull_meV_per_atom": 68, "magnetic_order": "none"}, "notes_on_the_results": {"notes": ["By Löwdin's projections, Cu's d orbitals hold 9.68 electrons, and dxy + dx²−y² − (dxz + dyz)/2 − dz² is +0.05, with z along the axis of Vzz. These counts move charge from anions to cations, so they compare only between sites with like neighbours, and to about 0.03 electron. A positive imbalance makes Vzz more positive, but uneven p orbitals, which aren't counted, often outweigh it.", "At Zr, a coarser mesh of k-points may change the gradient by up to a quarter, or by 0.04 × 10²¹ V/m² where it is small.", "The remaining notes are on the crystal's structure and ground state.", "Another structure of this formula, one from Alexandria in space group P6/mmm, lies 45 meV per atom below the crystal."]}, "run_times": {"this_property": ["r²SCAN single point with electric field gradients (3 atoms, 23,328 k-points): 17 s on 16 vCPUs (Intel Xeon).", "r²SCAN single point with electric field gradients (3 atoms, 9,000 k-points): 43 s on 4 vCPUs (Intel Xeon).", "r²SCAN single point (3 atoms, 4,608 k-points): 31 s on 4 vCPUs (Intel Xeon).", "Together these used 9.5 vCPU-minutes."]}}